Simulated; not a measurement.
{"formula": "CuZn2AlS4", "space_group": "I-42m", "property": "elastic stiffness", "method": {"name": "r²SCAN, from the stresses under strains of about 1% with the atoms relaxed, at 0 K", "program": "dft", "known_error": "In our tests of r²SCAN on semiconductors and insulators without moments, the bulk modulus was typically 6% from the measured one (167 crystals), and the shear modulus 4%, mostly too high (57)."}, "notes": ["The constants are the independent ones, in Voigt's notation, with x along a and y in the plane of a and b.", "The first three moduli are a polycrystal's, as Hill's means of Reuss's and Voigt's bounds, and they give the sound speeds and the Debye temperature. The hydrostatic bulk modulus is a single crystal's, in the limit of zero pressure. The minimum conductivity is Cahill's estimate of what vibrations alone would carry in the same solid fully disordered, at high temperature, and isn't the crystal's.", "An elastically stable crystal can still have unstable vibrations.", "The remaining notes are on the crystal's structure and ground state.", "r²SCAN puts Cu's and Ag's filled d levels too high, so such a compound's gap is typically 0.6 to 1.1 eV too narrow, and can close."], "values": {"bulk_modulus_GPa": 83.0, "shear_modulus_GPa": 36.9, "young_modulus_GPa": 96.3, "poisson_ratio": 0.31, "elastically_stable": true, "elastic_constants_GPa": {"C11": 112, "C12": 66.5, "C13": 68.6, "C33": 115, "C44": 51.3, "C66": 51.1}, "density_g_per_cm3": 3.83, "hydrostatic_bulk_modulus_GPa": 83.0, "bulk_modulus_bounds_GPa": [83.0, 83.0], "shear_modulus_bounds_GPa": [34.0, 39.8], "universal_anisotropy_index": 0.86, "bulk_over_shear_modulus": 2.25, "young_moduli_along_x_y_z_GPa": [62.2, 62.2, 62.2], "linear_compressibilities_along_x_y_z_per_TPa": [4.16, 4.16, 3.74], "longitudinal_sound_speed_km_per_s": 5.88, "transverse_sound_speed_km_per_s": 3.1, "mean_sound_speed_km_per_s": 3.47, "debye_temperature_K": 387, "minimum_lattice_thermal_conductivity_W_per_m_K": 0.95}, "structure": {"cell": {"a": 5.342, "c": 10.63}, "sites": [["Cu", "2a", 0, 0, 0], ["Zn", "4d", 0, 0.5, 0.25], ["Al", "2b", 0, 0, 0.5], ["S", "8i", 0.2463, 0.2463, 0.3786]], "relaxed_in": "r²SCAN", "starting_structure": "a calculated one, made by putting other elements into a structure from the Materials Project or the Crystallography Open Database and relaxing it with the learned potential PET-OMat"}, "ground_state": {"method": "r²SCAN", "program": "dft", "energy_above_hull_meV_per_atom": 1, "magnetic_order": "none"}, "run_times": {"this_property": ["r²SCAN relaxation in a fixed cell for the elastic constants, 2 runs (8 atoms, 147 k-points): 16 s (5 steps) and 25 s (6 steps) on 16 vCPUs.", "r²SCAN relaxation in a fixed cell for the elastic constants, 2 runs (8 atoms, 147 k-points, 6 steps): 46 to 57 s each on 4 vCPUs.", "Together these used 18 vCPU-minutes."]}}